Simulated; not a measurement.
{"formula": "CsNaTiO3", "space_group": "Cmcm", "property": "point defect", "of": {"defect": "Cs on Na's site"}, "method": {"name": "r²SCAN supercell at one k-point, searched from several starting structures in PBEsol, relaxed in VASP, given its energies by single points in our DFT code, corrected for its size, and set against HSE06's band edges", "program": "VASP 6.6.1 for the supercells' structures, with our DFT code for their energies, our DFT code for the band edges and the permittivity, and pydefect 0.10.1 for the correction", "known_error": "This sort of defect wasn't checked systematically, but donors' levels deeper than 0.1 eV were 0.4 eV from measured ones on average, and anion vacancies' 0.6 eV, and localised holes were up to 0.8 eV too deep; formation energies were 0.5 eV off for Schottky and Frenkel pairs, nearly all in halides, and a like calculation of neutral oxygen vacancies was 0.8 eV off. All those tests but the oxygen vacancies' had VASP's energies for the supercells, and not our DFT code's. The cells weren't relaxed again in our DFT code, which would usually change the energies only slightly. A capture's relaxation and emission peak are more sensitive to that."}, "notes": ["Charges from +2 to −2 were calculated, in a supercell of 72 atoms whose images lie 11.2 Å apart. There, at one mean-value k-point, away from Γ, VASP relaxed 16 defect structures with PBEsol, and then, with r²SCAN, the best at each charge that the defect held. A relaxation stops, often at its first step in the second functional, once it is predicted to gain under 4 meV more in the first or 8 meV in the second, and that gain is counted. One that runs out of steps may have up to 50 meV left. The size correction (after Kumagai and Oba) uses a static permittivity of 7.4 to 16.1 by axis.", "O₂ is taken as no richer than at 1000 K and 1 bar, and all else is at 0 K.", "An electron that might trap itself beside it wasn't sought. Only the nearest neighbours are listed, so longer bonds may be left out. In such a compound of Ti, HSE06's gap may be too wide as well as too narrow, and the levels' depths err with it. The edges' error also passes into the formation energies of charged states, and of those with a shallow or localised carrier.", "The remaining notes are on the crystal's structure and ground state.", "In a wide-gap oxide of Ti, V, Nb, Ta, Mo or W, the gap in r²SCAN is typically 0 to 15% below the measured edge of absorption, by our tests."], "caution": "Some of these results are doubtful; see the notes after them.", "structure": {"cell": {"a": 6.007, "b": 11.207, "c": 5.627}, "sites": [["Cs", "4c", 0, 0.2317, 0.25], ["Na", "4c", 0, 0.9265, 0.25], ["Ti", "4c", 0, 0.5484, 0.25], ["O", "4c", 0, 0.7045, 0.25], ["O", "8e", 0.2885, 0, 0]], "relaxed_in": "r²SCAN", "starting_structure": "a calculated one from the Materials Project"}, "values": {"host_band_gap_eV": 5.16, "stable_charges": [1, 0], "transition_levels": [{"charges": "+1/0", "above_valence_band_eV": 0.88, "below_conduction_band_eV": 4.28, "kind": "hole localised at the defect"}], "formation_energy_with_fermi_level_at_valence_band_top_eV": {"+1": 0.66, "0": 1.54}, "formation_energy_with_fermi_level_in_mid_gap_eV": 1.54, "growth_for_these_energies": {"favours_the_defect": "most", "chemical_potentials_from_elements_at_0_K_eV": {"Cs": -1.69, "Na": -1.85}, "in_equilibrium_with": ["solid Cs₂TiO₃ (structure by analogy)"]}, "opposite_growth": {"chemical_potentials_from_elements_at_0_K_eV": {"Cs": -1.76, "Na": -1.87}, "in_equilibrium_with": ["solid Na₂TiO₃ from Alexandria"], "adds_to_formation_energy_eV": 0.04}, "unpaired_electrons": {"+1": 1, "0": 0}, "capture_of_a_carrier": {"charge_before": 1, "captures": "electron", "zero_phonon_line_eV": 4.28, "relaxation_energy_eV": 1.5, "mean_phonon_energy_meV": 60, "huang_rhys_factor": 24.8, "classical_barrier_to_nonradiative_capture_eV": 1.29, "emission_peak_if_radiative_eV": 2.78, "emission_width_at_300_K_eV": 0.78}}, "ground_state": {"method": "r²SCAN", "program": "our DFT code", "energy_above_hull_meV_per_atom": 0, "magnetic_order": "none"}, "notes_on_the_results": {"notes": ["Aligned by the mean electrostatic potential, HSE06's valence-band top lies 0.71 eV below r²SCAN's, and its conduction-band bottom 0.53 eV above r²SCAN's, whose gap is 3.92 eV with the supercell's settings. Unless it is said below, a deep level stays put while those edges move, so its depth changes by that edge's shift.", "The formation energies and levels are from single points in our DFT code with r²SCAN, at the same k-point, on the structures that VASP relaxed: the perfect cell's and the defect's at charges of +2, +1 and 0, and also as the trapped hole distorts it. The elements' energies are our DFT code's too, as the chemical potentials are. The structures, the spins, the orbitals that decide which states count and the relaxation that follows a capture are VASP's. So are r²SCAN's own gap and band edges above, and the energy by which the perfect crystal traps a carrier, which therefore compares only roughly with the energies here.", "At the level (+1/0) the hole is localised on a pair of O that were 2.51 Å apart. Its energy is taken from the orbital that it empties, in the distorted cell with that orbital filled, since r²SCAN would spread it out, and moves with the valence-band top from r²SCAN to HSE06.", "At a charge of 0, it has 5 O at 2.64 to 2.72 Å, where Na had 5 O at 2.38 to 2.49 Å. At a charge of +1 the defect has the localised hole. It is shared by two O, which close from 2.51 to 2.19 Å and hold 46% and 38% of its orbital.", "At a charge of +1 the defect can capture an electron from the conduction-band bottom, which frees 4.28 eV. The atoms then move, by 3.7 amu^½ Å in mass-weighted distance, and give 1.50 eV to phonons, so the emission peaks at 2.78 eV. Of that relaxation, 0.35 eV is the correction for the cell's size, mostly for the ions' polarisation beyond it. The motion and its forces are only those within the cell. By the forces that set off that motion, the phonons' mean energy is 60 meV, and so the Huang–Rhys factor is 25. That makes the band 0.71 eV wide at half its height in the cold, and 0.78 eV at 300 K. The two states' parabolas cross 1.3 eV up, which is the classical barrier to capture without light. Any error in HSE06's gap passes into these energies. Stiff modes rule the phonons' mean energy, so the Huang–Rhys factor is a lower bound. The electron is taken from its band's edge, though by this method it first traps itself in this crystal, by 0.57 eV, which would lower the zero-phonon line by as much. In our tests in GaN, this method's emission peaks were 0.15 to 0.9 eV too low.", "By this method a hole also traps itself in the perfect crystal, by 0.64 eV, so no more than the rest of its depth binds it to the defect.", "At one or more charges, the potentials at the distant atoms, on which the correction for the supercell's size is aligned, disagree among themselves. So that correction is unusually uncertain there, and the values that it's likeliest to spoil aren't given."]}, "run_times": {"this_property": ["Our DFT code, r²SCAN single point (12 atoms, 48 k-points): 11 s on 4 vCPUs (Intel Xeon).", "Our DFT code, HSE06 single point with band energies, 2 runs (12 atoms, 36 k-points, bands at 1 k-point): 20 s each on 16 vCPUs (AMD EPYC).", "Our DFT code, r²SCAN single point with band energies (12 atoms, 90 k-points, bands at 4 k-points): 15 s on 4 vCPUs (Intel Xeon).", "Our DFT code, r²SCAN DFPT Γ-point phonons, permittivity and Born charges with their ground state (12 atoms, 48 k-points, further k-points of its own for the field's response): 19 s on 16 vCPUs (AMD EPYC).", "pydefect, finite-size charge corrections, 20 runs: 2 to 4 s each on 4 vCPUs, summing to 53 s.", "Our DFT code, r²SCAN single point, 5 runs (72 atoms, 1 k-point): from 33 s to 95 s (spin-polarised, charged cell) on 4 vCPUs (Intel Xeon), summing to 4.2 min.", "Our DFT code, r²SCAN single point with band energies (12 atoms, 90 k-points, bands at 16 k-points): 13 s on 4 vCPUs (Intel Xeon).", "Its runs, timed or not, include those on the perfect crystal, and any on an element, but not those behind its hull of competing phases."]}}